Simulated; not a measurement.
{"formula": "Sr2Au6Si3", "space_group": "P-62m", "property": "Bader charges", "method": {"name": "r²SCAN, with Bader's analysis of the density", "program": "our DFT code", "known_error": "In our tests on over 100 crystals, our DFT code's and VASP's mean charges of an element differed by 0.01 e in the median, and by about 0.3 e at most, in perchlorates, where our DFT code's match a calculation with all the electrons."}, "notes": ["Sites are numbered by element in the order of the structure's list, and are given only where an element's atoms differ by 0.05 e or more.", "A Bader charge is not an oxidation state: in a salt it's usually smaller, and in an alloy it also counts how the atoms share the space.", "Our own script averages the atoms' charges, and gives any maximum of the density on a bond between two like atoms of a non-metal or metalloid to those atoms.", "Electrons between the atoms, as in an electride, count as an atom's unless the density has a maximum there.", "The values leave out spin–orbit coupling."], "structure": {"cell": {"a": 7.71, "c": 4.439}, "sites": [["Sr", "2c", "1/3", "2/3", 0], ["Au", "3f", 0.2115, 0, 0], ["Au", "3g", 0.6696, 0, 0.5], ["Si", "3g", 0.347, 0, 0.5]], "relaxed_in": "r²SCAN", "starting_structure": "a calculated one from the Alexandria database"}, "values": {"mean_charges_e": {"Sr": 1.45, "Au": -0.77, "Si": 0.58}, "charges_of_unlike_sites_e": {"Au1": -0.73, "Au2": -0.81}, "mean_basin_volumes_Å3": {"Sr": 17.6, "Au": 24.7, "Si": 15.0}}, "ground_state": {"method": "r²SCAN", "program": "our DFT code", "energy_above_hull_meV_per_atom": 33, "magnetic_order": "none"}, "run_times": {"this_property": ["Our DFT code, r²SCAN single point with Bader charges (11 atoms, 539 k-points): 53 s on 4 vCPUs (AMD EPYC)."]}}